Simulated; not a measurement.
{"formula": "Sr2Au4Zn3Bi", "space_group": "P-4m2", "property": "Mössbauer parameters", "of": {"nucleus": "197Au"}, "method": {"name": "r²SCAN", "program": "dft", "known_error": "Those of linear gold(I) were 11 to 38% too small, and those of square-planar gold(III) up to 1.9 mm/s off, most of all where the measured one is near zero."}, "notes": ["Spin–orbit coupling is left out, which can move the gradients at and beside Au and Bi. In our tests it moved some heavy elements' by next to nothing, and Bi's in Bi₂Se₃ by over half.", "Where the asymmetry is near 1, the signs and Vzz's axis say little.", "The line was fitted to shifts from −1.47 to +2.45 mm/s, so one outside that range may be further off."], "values": {"sites": {"Au1": {"isomer_shift_mm_per_s": null, "quadrupole_splitting_mm_per_s": 2.67, "Vzz_1e21_V_per_m2": 25.2, "asymmetry": 0, "Vzz_axis": "along c"}, "Au2": {"isomer_shift_mm_per_s": null, "quadrupole_splitting_mm_per_s": 2.23, "Vzz_1e21_V_per_m2": 21.0, "asymmetry": 0, "Vzz_axis": "along c"}, "Au3": {"isomer_shift_mm_per_s": null, "quadrupole_splitting_mm_per_s": 1.59, "Vzz_1e21_V_per_m2": 13.1, "asymmetry": 0.96, "Vzz_axis": "at right angles to c"}}}, "structure": {"cell": {"a": 4.579, "c": 10.877}, "sites": [["Sr", "2g", 0, 0.5, 0.2361], ["Au", "1a", 0, 0, 0], ["Au", "1b", 0.5, 0.5, 0], ["Au", "2g", 0, 0.5, 0.658], ["Zn", "1c", 0.5, 0.5, 0.5], ["Zn", "2g", 0, 0.5, 0.8886], ["Bi", "1d", 0, 0, 0.5]], "relaxed_in": "r²SCAN", "starting_structure": "a calculated one from the Alexandria database"}, "ground_state": {"method": "r²SCAN", "program": "dft", "energy_above_hull_meV_per_atom": 78, "magnetic_order": "none"}, "notes_on_the_results": {"notes": ["The parameters are for atoms at rest. Velocities are for the γ ray of 77.3 keV. The splitting has the sign of eQVzz, for the ground level's tabulated quadrupole moment Q of +547 mb (Stone, IAEA, INDC(NDS)-0833, 2021). A site's number counts its element's sites in the structure's order.", "At Au1 the isomer shift comes out as +4.65 mm/s.", "At Au2 the isomer shift comes out as +4.60 mm/s.", "At Au3 the isomer shift comes out as +4.23 mm/s.", "By Löwdin's projections in the DFT code, Au1's d orbitals hold 9.77 electrons, and dxy + dx²−y² − (dxz + dyz)/2 − dz² is 0.00, with z along the axis of Vzz; Au2's d orbitals hold 9.77 electrons, and dxy + dx²−y² − (dxz + dyz)/2 − dz² is 0.00, with z along the axis of Vzz; Au3's d orbitals hold 9.72 electrons, and dxy + dx²−y² − (dxz + dyz)/2 − dz² is 0.00, with z along the axis of Vzz. These counts move charge from anions to cations, so they compare only between sites with like neighbours, and to about 0.03 electron. A positive imbalance makes Vzz more positive, but uneven p orbitals, which aren't counted, often outweigh it.", "The isomer shift is against a source in Pt, from the density at the nucleus by a straight line that is fitted to the measured shifts of 12 sites. It misses those by nearly a fifth of their range, so the shift isn't given as a value."]}, "run_times": {"this_property": ["r²SCAN single point with electric field gradients (10 atoms, 1,690 k-points): 1.8 min on 4 vCPUs (Intel Xeon).", "r²SCAN single point with electric field gradients on a coarser k-mesh as a check (10 atoms, 784 k-points): 1.7 min on 4 vCPUs (Intel Xeon).", "r²SCAN single point (10 atoms, 384 k-points): 44 s on 4 vCPUs (AMD EPYC).", "Together these used 17 vCPU-minutes."]}}